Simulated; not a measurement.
{"formula": "LaMoO4", "space_group": "I4_1/a", "property": "magnetocrystalline anisotropy and orbital moments", "method": {"name": "r²SCAN with spin–orbit coupling", "program": "dft", "known_error": "Our tests hardly cover such a crystal, and so don't give its error."}, "notes": ["These values belong to the calculated collinear order, which may well not be the real one, and another order would have others.", "With 4d and 5d ions we have set three insulators against measurements, whose sizes are uncertain by a factor of two or three. For SrRu₂O₆ and NaOsO₃ r²SCAN gave the measured easy axis, but a smaller size, by up to about five times, or fifteen with canting left out. For (NH₄)₂ReF₆, with rubidium standing in for its ammonium, it gave about twice the size that a powder's susceptibility suggests, and the other sign.", "The finest k-mesh has 432 points, with a smearing of 0.05 eV.", "The anisotropy is for 0 K, and includes the dipolar energy.", "The remaining notes are on the crystal's structure and ground state.", "The gap in r²SCAN+U may be too narrow, but a U on Mo or W can also open a gap in a crystal that is really a metal.", "r²SCAN+U can choose the wrong magnetic order, or give one to a crystal that really has none.", "A U can give moments to a compound with one d electron that really has none, as it does the metal SrVO₃, and VO₂, whose ions really pair."], "caution": "Some of these results are doubtful; see the notes after them.", "values": {"spin_magnetisation_T": 0.14}, "structure": {"origin_choice": 2, "cell": {"a": 5.411, "c": 11.665}, "sites": [["La", "4a", 0, 0.25, 0.125], ["Mo", "4b", 0, 0.25, 0.625], ["O", "16f", 0.1552, 0.0019, 0.2963]], "relaxed_in": "r²SCAN+U (U = 2.7 eV on Mo)", "starting_structure": "a calculated one from the Alexandria database"}, "ground_state": {"method": "r²SCAN+U", "program": "dft", "energy_above_hull_meV_per_atom": 24, "magnetic_order": "ferromagnetic", "kind_of_order_is_decided_in_this_method": false}, "notes_on_the_results": {"notes": ["These values may be far off, even in sign, since it is an insulator whose Mo has 1 of one spin's d orbitals, and none of the other's, over 80% full.", "The anisotropy is from self-consistent runs with spin–orbit coupling, since second variation fails for it. In r²SCAN, without the coupling, the spin moments within atomic spheres are Mo 0.44 μB. This calculation leaves out the U, so its moments and gap differ from the ground state's. Without spin–orbit coupling, and on a rough k-mesh, the gap is about 0.4 eV. With the coupling, the narrowest in the self-consistent runs is 0.44 eV.", "The spins come out lying in the plane at right angles to c. Along c they cost 0.102 meV per magnetic atom more, so K = −0.191 MJ/m³. In our tests on insulators semilocal functionals have missed by as much as this K, so which direction is easiest is in some doubt.", "No orbital moments are given, since they come from second variation, which fails for this crystal.", "The anisotropy field 2|K|/M would be 3.52 T, but no field, magnetic hardness or energy product is given as a value where μ₀M is under 0.2 T.", "The remaining notes are on the crystal's structure and ground state.", "Another structure of this formula, one from Alexandria in space group C2/c, lies 14 meV per atom below the crystal.", "The magnetic order is undecided, since the lowest states are too close to rank with confidence.", "The gap depends on the order: in r²SCAN+U and on the same k-points, another state, with opposed spins and no net moment, has a gap that is 0.09 eV wider."]}, "run_times": {"this_property": ["r²SCAN single point with force-theorem magnetic anisotropy, stopped by an error (12 atoms, 75 k-points, spin-polarised): 14 s on 16 vCPUs (AMD EPYC).", "r²SCAN single point, 2 runs (12 atoms, spin-polarised): 17 s (75 k-points) and 22 s (5×5×5 k-mesh) on 4 vCPUs (AMD EPYC).", "pymatgen, Ewald sums of magnetic dipoles: 1 s on 4 vCPUs (AMD EPYC).", "r²SCAN+SOC single point, 6 runs (12 atoms): from 25 s (5×5×5 k-mesh) to 2.2 min (432 k-points) on 16 vCPUs (AMD EPYC), summing to 7.3 min.", "Together these used 2.1 vCPU-hours."]}}